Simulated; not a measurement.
{"formula": "ScAg2Si2", "space_group": "I4/mmm", "property": "optical response and colour of a metal", "method": {"name": "r²SCAN", "program": "dft", "known_error": "In our tests on 21 metals, its reflectance near 633 nm missed the measured one by 4 percentage points in the median, but by 19 to 28 in copper, TiN and AuAl₂, and in an earlier test by 38 in VN."}, "notes": ["The spectrum is that of independent particles, without local fields or spin–orbit coupling. The free electrons' damping isn't calculated, but taken as 0.1 eV. The transitions between bands are smeared by 0.1 eV, and their lifetimes, which would smooth peaks and dips, are left out.", "A reflectance is a flat surface's at normal incidence, and the colour is that of its mirror reflection in daylight. They and ε are means over polarisations. The film is free-standing and has that mean ε, and the sunlight is AM1.5G. The sphere is far smaller than the wavelength, and a value for a range is a mean over photon energy.", "r²SCAN puts the filled d bands of Ag too high, so any transitions from them begin too low, in a true metal by some tenths of an eV.", "The lowest plasmon is taken as the first energy at which ε₁ rises through zero with an ε₂ under 2, or under 5 if that zero is sharp. The strongest peak of energy loss can lie far higher. Over 8 eV ε₁ often grazes zero, so the plasmon can be many eV wide, and another zero could have counted. Its energy hasn't been tested against measurement."], "structure": {"cell": {"a": 4.003, "c": 10.865}, "sites": [["Sc", "2a", 0, 0, 0], ["Ag", "4d", 0, 0.5, 0.25], ["Si", "4e", 0, 0, 0.3971]], "relaxed_in": "r²SCAN", "starting_structure": "a calculated one from the Open Quantum Materials Database"}, "values": {"unscreened_plasma_energy_of_free_electrons_eV": 4.2, "polarisation_of_plasmon_and_onset": "none, as they are those of the mean ε", "lowest_plasmon_eV": 14.76, "interband_onset_eV": null, "reflectance_percent": {"450 nm": 46, "550 nm": 52, "633 nm": 53, "650 nm": 54}, "permittivity_at_633_nm": {"ε1": 0.47, "ε2": 20}, "interband_ε2": {"0.5 eV": 26, "0.75 eV": 58, "1 eV": 29, "1.25 eV": 14, "1.5 eV": 16, "2 eV": 19, "3 eV": 13, "5 eV": 10}, "colour_CIELAB": {"L*": 77, "a*": -1, "b*": 5, "C*": 5}, "sunlight_absorbed_by_an_opaque_piece_percent": 45, "daylight_through_a_10_nm_film_percent": 26, "width_of_hyperbolic_range_eV": 0.0, "absorption_of_a_small_sphere_in_water_um2_per_um3": {"400 to 700 nm": 16, "700 to 1350 nm": 6.4}, "mean_interband_ε2_from_800_to_2500_nm": 31}, "ground_state": {"method": "r²SCAN", "program": "dft", "energy_above_hull_meV_per_atom": 100, "magnetic_order": "none"}, "notes_on_the_results": {"notes": ["The mean ε₁ first rises through zero at 0.51 eV, but with an ε₂ of 41 that is too damped to count as a plasmon. The lowest zero that is sharp, or has little loss, is the plasmon at 14.76 eV.", "Up to 8 eV, the mean ε₂ of the transitions between bands has local peaks of 58 at 0.7 eV and 23 at 1.8 eV. It is already over 1 at 0.3 eV, the lowest energy that is looked at, so no onset is given. A clear window, in which it stays under 1 just above the plasmon, is looked for only where the plasmon lies under 5 eV.", "At 633 nm, by axis, ε is 1.1 + 21i across c and −0.82 + 17i along c.", "Between 0.5 and 5 eV, a small sphere of it in water absorbs with its most prominent peak at 1.32 eV, where its cross-section for each volume is 9.3 μm² per μm³ and ε is −3.6 + 14i for the polarisation that absorbs most. By 5 eV that cross-section has risen further, to 51. The sphere's plasmon needs ε₁ near −3.5 and a small ε₂.", "From 3.05 eV to 4.26 eV, ε₁ is negative for one polarisation and positive for another, and that is the widest of several such stretches. But to count as hyperbolic it has to be larger in size than ε₂ in both, and no such range is 0.05 eV wide. Within that stretch it comes nearest at 4.18 eV, where ε is −1.2 + 9.8i across c and 2.0 + 16i along c."]}, "run_times": {"this_property": ["r²SCAN single point with independent-particle optics (5 atoms, 800 k-points, 400-point k-mesh for the optics, 62 bands, k·p interpolation between the k-points): 30 s on 4 vCPUs (AMD EPYC)."]}}